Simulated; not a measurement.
{"material": "amorphous MgSiO₃ on monolayer WSe₂", "family": "amorphous insulators on monolayer channels", "design": {"channel": "WSe2", "host": "Mg", "guest": "Si", "share": 0.5, "nitrogen": 0}, "what": "one cell of amorphous MgSiO₃", "formula": "Mg24O72Si24", "method": "Quenched from the melt with the learned potential PET-MAD, which also gave the vibrations, and relaxed with its cell in r²SCAN (our DFT code). The gap with vibrations is from one snapshot, so its difference from the gap at rest is noisy. A gap is at Γ. It passes over one filled level for every 20 anions, and up to as many empty ones that are spread over fewer than ten atoms. The optical permittivity is from r²SCAN in VASP.", "check_against_measurements": {"summary": "This method failed its check, against 20 barriers for holes by photoemission on MoS₂ and WS₂ of one or more layers. A change of insulator was 1.31 eV off (root mean square), where 0.5 was allowed and predicting no change gives 1.28. The values were 1.0 eV off, and the worst, one each of TiO₂ and ZnO, 2.5 eV. Three changes of channel on silica were 0.95 eV off, against 0.57. Six conduction edges by internal photoemission were from 0.4 eV too low to 1.4 eV too high. These figures are from before hydrogen was tethered to the anions in the melt. The channel's gap, which the barrier for electrons subtracts, is unchecked, as are the density, the permittivity and the bonds.", "properties": {}}, "caveats": ["By our own rule, a cell is partly crystallised if its cations' strongest Bragg peak is over half a perfect crystal's. Glassy ones have 0.15 to 0.4 of it, and some lie between.", "The hybrid's gaps of these glasses can miss those of real films by about 2 eV either way. Silica's is 9.9 eV against a measured 8.9 (Afanas'ev and Stesmans, 2000)."], "quench_ps": 14.4, "partly_crystallised": false, "density_g_cm3": 2.647, "optical_permittivity_zz": 2.421, "gap_ev": {"r2scan": 4.739, "hse06": 5.852, "dielectric_dependent_pbe0": 8.247, "dielectric_dependent_pbe0_with_vibrations": 7.995}, "cations": {"Mg": {"anions_around": 4.625, "median_bond_angstrom": 2.018}, "Si": {"anions_around": 4.0, "median_bond_angstrom": 1.628}}, "largest_force_left_ev_angstrom": 0.019, "structure_from_learned_potential": {"lattice_angstrom": [[11.466, 0.0, 0.0], [0.0, 11.466, 0.0], [0.0, 0.0, 11.466]], "sites_fractional": [["O", 0.5264, 0.0124, 0.5556], ["Mg", 0.0626, 0.7851, 0.6569], ["O", 0.4862, 0.0022, 0.9637], ["O", 0.9605, 0.5066, 0.9551], ["Mg", 0.0434, 0.6841, 0.3364], ["O", 0.3503, 0.3113, 0.9248], ["Mg", 0.6895, 0.4648, 0.0623], ["Si", 0.4028, 0.5225, 0.395], ["O", 0.4452, 0.2274, 0.4958], ["Mg", 0.1675, 0.1059, 0.6815], ["O", 0.7457, 0.8702, 0.2825], ["O", 0.1207, 0.946, 0.5941], ["O", 0.3057, 0.8482, 0.4786], ["Si", 0.2287, 0.6551, 0.1381], ["O", 0.5591, 0.7913, 0.3968], ["O", 0.341, 0.4218, 0.6731], ["O", 0.9037, 0.726, 0.9272], ["O", 0.6587, 0.1095, 0.0951], ["Si", 0.1801, 0.8237, 0.9376], ["Si", 0.5981, 0.7863, 0.7261], ["O", 0.1546, 0.3753, 0.7975], ["O", 0.0062, 0.1522, 0.6867], ["O", 0.9575, 0.8301, 0.3077], ["O", 0.4939, 0.8711, 0.7786], ["O", 0.0758, 0.0699, 0.185], ["Mg", 0.6147, 0.6291, 0.4605], ["Si", 0.6034, 0.8461, 0.2779], ["O", 0.1377, 0.4874, 0.5853], ["Mg", 0.6179, 0.0562, 0.7128], ["Mg", 0.0071, 0.2452, 0.5424], ["O", 0.6321, 0.3472, 0.6842], ["Si", 0.4408, 0.8702, 0.9143], ["O", 0.8085, 0.0548, 0.6902], ["Mg", 0.771, 0.3551, 0.5869], ["Si", 0.8133, 0.1586, 0.367], ["O", 0.6797, 0.1194, 0.3369], ["O", 0.017, 0.3786, 0.1978], ["Mg", 0.462, 0.4408, 0.9433], ["O", 0.8521, 0.2516, 0.8262], ["Si", 0.8567, 0.9035, 0.371], ["O", 0.7721, 0.4983, 0.7865], ["O", 0.5096, 0.5676, 0.3069], ["O", 0.0562, 0.2073, 0.389], ["Si", 0.8155, 0.918, 0.6431], ["O", 0.6292, 0.3727, 0.9229], ["Si", 0.2144, 0.2795, 0.8897], ["O", 0.6791, 0.7173, 0.8128], ["Mg", 0.8402, 0.6668, 0.7751], ["O", 0.4817, 0.5078, 0.5124], ["Mg", 0.4048, 0.1464, 0.8725], ["Si", 0.5922, 0.104, 0.2262], ["O", 0.3339, 0.4124, 0.3464], ["O", 0.3673, 0.6726, 0.1652], ["O", 0.7686, 0.6521, 0.3565], ["O", 0.2387, 0.2151, 0.2626], ["Si", 0.2179, 0.9619, 0.4961], ["Mg", 0.9608, 0.8794, 0.8869], ["O", 0.3028, 0.8918, 0.9126], ["O", 0.6999, 0.9006, 0.9968], ["O", 0.1632, 0.741, 0.2283], ["O", 0.2957, 0.6874, 0.6386], ["O", 0.9663, 0.6249, 0.6651], ["Mg", 0.8084, 0.7155, 0.2075], ["Si", 0.2528, 0.7117, 0.51], ["O", 0.8573, 0.2191, 0.2492], ["O", 0.4625, 0.1518, 0.7126], ["O", 0.8871, 0.0382, 0.3707], ["Si", 0.906, 0.6214, 0.0203], ["Si", 0.1313, 0.1315, 0.3009], ["O", 0.7625, 0.6172, 0.0558], ["Mg", 0.7386, 0.2392, 0.9587], ["Mg", 0.4217, 0.5809, 0.6689], ["Mg", 0.4755, 0.855, 0.5245], ["O", 0.5446, 0.7147, 0.6171], ["O", 0.9005, 0.8423, 0.7217], ["O", 0.5955, 0.7366, 0.1808], ["O", 0.4881, 0.7579, 0.9746], ["O", 0.949, 0.0525, 0.8903], ["O", 0.1215, 0.2727, 0.9953], ["O", 0.4948, 0.1988, 0.2237], ["Mg", 0.387, 0.2493, 0.3351], ["Si", 0.4337, 0.1144, 0.5775], ["O", 0.81, 0.3475, 0.0772], ["Mg", 0.4801, 0.3539, 0.6037], ["Si", 0.6436, 0.4389, 0.793], ["O", 0.9377, 0.3981, 0.6257], ["O", 0.5238, 0.5167, 0.7965], ["O", 0.1974, 0.5166, 0.1445], ["Si", 0.9054, 0.1288, 0.7784], ["O", 0.8275, 0.2321, 0.4851], ["O", 0.1805, 0.263, 0.5996], ["O", 0.1098, 0.813, 0.8187], ["O", 0.6785, 0.8907, 0.6697], ["O", 0.9586, 0.5409, 0.4388], ["O", 0.3114, 0.6287, 0.4115], ["O", 0.7332, 0.493, 0.4985], ["O", 0.5447, 0.9663, 0.2347], ["Mg", 0.0902, 0.8967, 0.2013], ["Mg", 0.1811, 0.3788, 0.2643], ["Mg", 0.9234, 0.4095, 0.8102], ["Si", 0.9997, 0.5196, 0.5804], ["O", 0.9563, 0.6479, 0.1494], ["O", 0.8116, 0.4418, 0.2818], ["O", 0.1805, 0.0065, 0.3671], ["O", 0.2059, 0.7006, 0.004], ["O", 0.2303, 0.1455, 0.8401], ["O", 0.6605, 0.1041, 0.8754], ["O", 0.3018, 0.0591, 0.5637], ["Mg", 0.0757, 0.0941, 0.0145], ["Mg", 0.6562, 0.7386, 0.9821], ["O", 0.8325, 0.8778, 0.5085], ["O", 0.1142, 0.721, 0.4924], ["Mg", 0.0785, 0.4328, 0.0508], ["Si", 0.2075, 0.3852, 0.6591], ["Si", 0.8814, 0.3465, 0.1999], ["Si", 0.8188, 0.5276, 0.3938], ["Si", 0.6326, 0.0195, 0.985], ["Si", 0.4971, 0.6268, 0.1755], ["O", 0.0977, 0.908, 0.0207], ["O", 0.531, 0.5285, 0.0806]]}, "structure_after_r2scan": {"lattice_angstrom": [[11.769, -0.067, -0.294], [-0.067, 11.483, -0.257], [-0.294, -0.257, 11.198]], "sites_fractional": [["O", 0.5127, 0.0112, 0.553], ["Mg", 0.0522, 0.7868, 0.6448], ["O", 0.4875, 0.999, 0.9635], ["O", 0.957, 0.5108, 0.9539], ["Mg", 0.0481, 0.6864, 0.3178], ["O", 0.3611, 0.3064, 0.9379], ["Mg", 0.6974, 0.4654, 0.072], ["Si", 0.4034, 0.5209, 0.3902], ["O", 0.4305, 0.2231, 0.5006], ["Mg", 0.1626, 0.1079, 0.6823], ["O", 0.7475, 0.8666, 0.2816], ["O", 0.1164, 0.9423, 0.5859], ["O", 0.2992, 0.8449, 0.4753], ["Si", 0.2327, 0.6594, 0.1306], ["O", 0.567, 0.7948, 0.3981], ["O", 0.3394, 0.4271, 0.6771], ["O", 0.9115, 0.7323, 0.9378], ["O", 0.6514, 0.1132, 0.1015], ["Si", 0.1889, 0.8256, 0.9277], ["Si", 0.6043, 0.7876, 0.7199], ["O", 0.1719, 0.3816, 0.8171], ["O", 0.0052, 0.1498, 0.6917], ["O", 0.959, 0.8348, 0.305], ["O", 0.5051, 0.8751, 0.7715], ["O", 0.0629, 0.0709, 0.1833], ["Mg", 0.617, 0.6286, 0.4592], ["Si", 0.6084, 0.8458, 0.2785], ["O", 0.132, 0.4902, 0.6051], ["Mg", 0.6115, 0.0516, 0.7104], ["Mg", 0.0025, 0.2487, 0.5524], ["O", 0.6294, 0.3431, 0.6775], ["Si", 0.4442, 0.867, 0.9032], ["O", 0.8074, 0.0541, 0.691], ["Mg", 0.767, 0.3606, 0.5878], ["Si", 0.8122, 0.1652, 0.3667], ["O", 0.6774, 0.1347, 0.3406], ["O", 0.0177, 0.3809, 0.199], ["Mg", 0.4696, 0.4371, 0.9377], ["O", 0.8508, 0.2492, 0.8264], ["Si", 0.861, 0.907, 0.3689], ["O", 0.7677, 0.4998, 0.783], ["O", 0.5077, 0.5716, 0.3096], ["O", 0.051, 0.1939, 0.4026], ["Si", 0.8137, 0.9176, 0.6428], ["O", 0.6339, 0.3726, 0.9202], ["Si", 0.2253, 0.2812, 0.9044], ["O", 0.6857, 0.723, 0.8101], ["Mg", 0.8421, 0.6724, 0.7767], ["O", 0.4784, 0.502, 0.5124], ["Mg", 0.4016, 0.139, 0.881], ["Si", 0.5864, 0.1038, 0.2298], ["O", 0.3397, 0.4098, 0.3281], ["O", 0.3702, 0.6687, 0.1585], ["O", 0.7725, 0.6539, 0.3619], ["O", 0.2258, 0.2131, 0.2709], ["Si", 0.2132, 0.9573, 0.4933], ["Mg", 0.9715, 0.8813, 0.889], ["O", 0.3091, 0.8864, 0.8938], ["O", 0.6927, 0.8983, 0.0073], ["O", 0.1694, 0.7477, 0.2213], ["O", 0.3036, 0.6915, 0.6386], ["O", 0.9611, 0.6324, 0.664], ["Mg", 0.8123, 0.715, 0.2131], ["Si", 0.2523, 0.7083, 0.5081], ["O", 0.8562, 0.226, 0.2514], ["O", 0.4592, 0.1486, 0.7219], ["O", 0.8778, 0.0427, 0.3672], ["Si", 0.9063, 0.625, 0.0238], ["Si", 0.1223, 0.1297, 0.306], ["O", 0.7664, 0.6202, 0.0525], ["Mg", 0.7379, 0.2371, 0.9518], ["Mg", 0.4237, 0.5837, 0.6691], ["Mg", 0.4698, 0.85, 0.5182], ["O", 0.5436, 0.7102, 0.611], ["O", 0.8951, 0.8437, 0.7264], ["O", 0.5928, 0.7341, 0.1776], ["O", 0.4867, 0.7517, 0.9581], ["O", 0.954, 0.055, 0.8941], ["O", 0.1383, 0.2777, 0.0119], ["O", 0.4809, 0.1848, 0.2255], ["Mg", 0.3788, 0.2434, 0.3342], ["Si", 0.4237, 0.1123, 0.5822], ["O", 0.8173, 0.3467, 0.0681], ["Mg", 0.4729, 0.3561, 0.6058], ["Si", 0.6438, 0.4379, 0.7907], ["O", 0.9359, 0.4012, 0.639], ["O", 0.5286, 0.515, 0.7935], ["O", 0.1934, 0.5235, 0.1381], ["Si", 0.9073, 0.128, 0.7803], ["O", 0.8321, 0.2389, 0.4903], ["O", 0.1742, 0.2661, 0.6122], ["O", 0.1078, 0.8132, 0.8102], ["O", 0.6789, 0.8876, 0.6558], ["O", 0.9531, 0.5269, 0.4456], ["O", 0.3112, 0.6237, 0.4081], ["O", 0.7299, 0.4919, 0.4925], ["O", 0.5501, 0.964, 0.237], ["Mg", 0.097, 0.9023, 0.2], ["Mg", 0.1876, 0.3776, 0.2462], ["Mg", 0.9073, 0.4093, 0.8151], ["Si", 0.997, 0.5181, 0.5899], ["O", 0.9567, 0.6428, 0.1606], ["O", 0.8094, 0.4485, 0.2697], ["O", 0.1769, 0.0005, 0.36], ["O", 0.2118, 0.7036, 0.994], ["O", 0.2292, 0.1452, 0.8496], ["O", 0.6631, 0.094, 0.8774], ["O", 0.2933, 0.0578, 0.5689], ["Mg", 0.0856, 0.0989, 0.0151], ["Mg", 0.6508, 0.7357, 0.9822], ["O", 0.8428, 0.8798, 0.5075], ["O", 0.1163, 0.711, 0.4855], ["Mg", 0.0726, 0.435, 0.0472], ["Si", 0.2077, 0.39, 0.6734], ["Si", 0.8848, 0.3484, 0.198], ["Si", 0.8177, 0.5278, 0.3951], ["Si", 0.6312, 0.017, 0.989], ["Si", 0.4974, 0.6252, 0.1747], ["O", 0.1186, 0.9146, 0.0169], ["O", 0.5381, 0.5258, 0.081]]}, "run_times": ["r²SCAN and HSE06 on the channel in our DFT code, 2 runs (3 to 12 atoms): 24 to 45 s each on 16 vCPUs (AMD EPYC, Intel Xeon).", "melt, quench and vibrations of the glass with PET-MAD, 6 runs (120 atoms): 3,242 to 4,259 s each on 4 vCPUs (AMD EPYC).", "r²SCAN relaxation of the glass in our DFT code, 6 runs (120 atoms): 161 to 710 s each on 16 vCPUs (Intel Xeon).", "levels of the glass in our DFT code, once with HSE06 and twice with dielectric-dependent PBE0, 6 runs (120 atoms): 285 to 844 s each on 16 vCPUs (AMD EPYC, Intel Xeon).", "melt and quench of the film with PET-MAD, 16 runs (157 atoms): 1,236 to 3,500 s each on 4 vCPUs (AMD EPYC, Intel Xeon).", "relaxation of the sheet on the film with PET-MAD and D3, 16 runs (193 atoms): 312 to 792 s each on 4 vCPUs (AMD EPYC, Intel Xeon).", "r²SCAN+rVV10 relaxation of the stack in our DFT code, 16 runs (193 atoms): 72 to 167 s each on 16 vCPUs (AMD EPYC, Intel Xeon)."]}